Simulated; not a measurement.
{"material": "amorphous In₅₅Sn₄₅ oxide", "family": "amorphous oxide semiconductors", "design": {"base": "Sn", "second": "In", "second_percent": 55, "third": null, "third_percent": 0, "fourth": null, "fourth_percent": 0}, "nominal_atomic_percent": {"In": 20.18, "O": 63.3, "Sn": 16.51}, "method": "One cell of this glass, which learned potentials quenched from the melt and DFT then relaxed. One cell's values scatter about the glass's. Springs kept the hot anions from pairing. So fast a quench leaves more disorder than a real glass has, and the composition may really crystallise or unmix. VASP then calculated the cells in r²SCAN+rVV10 at one k-point, without spin. A cell counts as relaxed if no force is over 0.15 eV/Å. A learned potential proposes how the ions follow a strain or a field, and directions in which it slides are pinned. That can leave one cell's modulus a fifth too high. The moduli are Voigt's averages, an upper bound. Neighbours are counted within 1.32 times the cation's usual distance to its three nearest anions, and their means are over the cations. The mean bond length averages each kind of bond's median. The formation energy is from the elements' crystals and molecules, whose runs had their own cutoff and k-meshes, with no correction. The electrons' responses are plain r²SCAN's. ε∞ is from our DFT code, by perturbation theory on a 3×3×3 mesh, with the cells as VASP had relaxed them. The ions' part of κ is VASP's, with Born charges from a finite field at one k-point. The spectrum is VASP's, of independent electrons on a 3×3×3 mesh, with the empty bands raised by HSE06's shift. Tauc's line is fitted where α is 30,000 to 200,000 per cm, and no gap is given where it ends well below the cells' lowest transitions. The index is at 633 nm, from our DFT code's ε∞, with that spectrum's dispersion.", "check_against_measurements": {"summary": "Against measurements on dense films and bulk glasses of oxides and oxynitrides, this method's mean error, and its root-mean-square error in a change, were: density 1% low and 5% (45 cases); Young's modulus 18% low and 21% (29 cases); index 1% high and 3% (34 cases); dielectric constant κ 3% low and 37% (76 cases); Tauc gap 13% low and 23% (31 cases, and 1 with no value). Over amorphous materials of all sorts, they were 1% high and 2% for 50 bond lengths, and 1% high and 13% for 53 coordination numbers. No formation energy or thermal conductivity was compared. Those cases had ε∞ from VASP's finite field at one k-point, so the index and κ with our DFT code's ε∞ haven't been compared with measurements.", "properties": {"density": {"bar": "met", "least_change_taken_as_resolved": "12%"}, "Young's modulus": {"bar": "missed, with an error in a change of 21% (23% among films), against a bar of 11% and 64% for predicting no change", "least_change_taken_as_resolved": "26%"}, "refractive index": {"bar": "missed, with an error in a change of 4.1% among films, against a bar of 3.5% and 19% for predicting no change", "least_change_taken_as_resolved": "7%"}, "dielectric constant κ": {"bar": "missed, with an error in a change of 37% (45% among films), against a bar of 15% and 90% for predicting no change", "least_change_taken_as_resolved": "57%"}, "mean bond length": {"bar": "missed, with an error in a change of 2.7% among films, against a bar of 2% and 22% for predicting no change", "least_change_taken_as_resolved": "4%"}, "mean coordination number": {"bar": "missed, with an error in a change of 13% (15% among films), against a bar of 10% and 69% for predicting no change", "least_change_taken_as_resolved": "17%"}}}, "atoms_in_the_cell": {"In": 20, "O": 64, "Sn": 17}, "density_g_per_cm3": 6.792, "youngs_modulus_gpa": 129.5, "mean_coordination": 5.838, "mean_bond_length_angstrom": 2.124, "formation_energy_ev_per_atom": -1.785, "static_dielectric_constant": 16.471, "refractive_index": 2.171, "bulk_modulus_gpa": 125.352, "shear_modulus_gpa": 48.764, "electronic_dielectric_constant": 4.427, "hse06_gap_between_levels_at_gamma_ev": 2.103, "failures": [], "structure_from_the_learned_potential": {"cubic_cell_side_angstrom": 10.943, "positions_angstrom": {"In": [[3.928, 3.459, 6.66], [1.942, 3.88, 3.652], [8.45, 8.427, 10.456], [10.896, 7.403, 1.956], [1.516, 7.196, 4.982], [9.081, 6.858, 7.561], [5.008, 9.136, 5.12], [6.737, 5.06, 6.469], [6.078, 5.886, 9.643], [0.019, 10.274, 10.556], [10.376, 2.527, 1.474], [2.923, 9.078, 2.649], [2.272, 10.206, 7.381], [1.326, 2.378, 9.324], [0.297, 10.603, 4.158], [7.844, 5.23, 1.826], [9.426, 2.676, 7.194], [4.583, 5.778, 3.82], [5.7, 0.465, 1.729], [3.277, 8.886, 10.582]], "O": [[4.824, 5.214, 7.724], [8.678, 1.226, 0.709], [5.061, 2.195, 7.894], [7.654, 5.373, 8.289], [0.568, 10.697, 6.139], [3.505, 4.658, 2.478], [9.134, 10.094, 9.416], [4.109, 1.821, 2.389], [9.269, 9.781, 3.899], [0.689, 1.257, 0.09], [5.492, 1.637, 5.165], [10.729, 3.659, 5.594], [2.169, 0.181, 3.222], [3.258, 2.434, 10.862], [0.781, 5.622, 3.572], [5.839, 2.01, 0.116], [3.904, 9.564, 8.716], [2.106, 3.432, 7.706], [6.282, 3.637, 2.415], [3.53, 10.535, 5.739], [1.407, 2.667, 2.133], [2.812, 2.608, 5.023], [9.772, 5.996, 0.969], [6.169, 0.093, 8.979], [7.454, 2.896, 6.191], [3.978, 7.096, 9.536], [6.255, 6.287, 2.807], [1.001, 8.559, 3.444], [6.351, 10.174, 6.475], [4.37, 8.233, 1.358], [4.151, 10.889, 0.317], [7.24, 1.093, 3.108], [5.26, 4.339, 5.136], [6.705, 8.697, 3.915], [9.376, 3.922, 2.681], [1.85, 9.928, 0.858], [7.816, 2.278, 8.595], [0.709, 9.681, 8.698], [2.258, 8.146, 6.655], [9.327, 6.933, 3.551], [9.832, 7.067, 9.455], [4.4, 4.944, 10.788], [1.837, 6.053, 8.472], [7.659, 6.901, 6.025], [2.671, 0.88, 8.744], [3.643, 7.623, 4.128], [9.822, 9.182, 1.089], [10.346, 0.833, 2.731], [7.24, 7.102, 0.596], [7.86, 4.665, 4.547], [10.703, 1.457, 8.278], [6.895, 7.916, 9.075], [7.077, 4.447, 10.933], [9.591, 3.417, 10.66], [8.69, 0.682, 6.622], [1.769, 7.227, 0.534], [7.09, 9.831, 1.308], [10.242, 4.526, 8.175], [1.121, 4.378, 10.481], [9.377, 8.767, 6.624], [2.586, 5.472, 5.856], [5.077, 7.819, 6.781], [4.645, 10.291, 3.283], [10.683, 6.29, 6.041]], "Sn": [[2.588, 5.754, 10.394], [3.488, 6.786, 7.49], [8.677, 10.807, 2.246], [6.236, 8.1, 2.016], [6.825, 2.86, 4.198], [0.912, 4.841, 6.997], [10.049, 10.481, 7.592], [4.465, 1.126, 9.569], [6.733, 1.174, 7.158], [2.381, 1.059, 1.272], [10.226, 5.213, 10.123], [8.443, 8.272, 4.855], [9.837, 5.06, 4.339], [5.788, 9.213, 8.137], [3.766, 0.981, 4.334], [4.65, 3.49, 1.2], [7.746, 2.583, 10.49]]}}, "structure_relaxed_by_dft": {"cubic_cell_side_angstrom": 10.929, "positions_angstrom": {"In": [[3.924, 3.449, 6.66], [1.931, 3.895, 3.67], [8.444, 8.418, 10.455], [10.885, 7.377, 1.962], [1.505, 7.204, 4.986], [9.011, 6.903, 7.575], [5.003, 9.12, 5.1], [6.722, 5.051, 6.47], [6.099, 5.885, 9.652], [0.008, 10.289, 10.552], [10.377, 2.529, 1.48], [2.907, 9.058, 2.636], [2.272, 10.194, 7.377], [1.328, 2.388, 9.315], [0.294, 10.581, 4.152], [7.829, 5.207, 1.833], [9.415, 2.679, 7.194], [4.582, 5.772, 3.822], [5.695, 0.459, 1.728], [3.254, 8.899, 10.548]], "O": [[4.821, 5.201, 7.727], [8.677, 1.198, 0.69], [5.052, 2.167, 7.873], [7.657, 5.351, 8.289], [0.577, 10.661, 6.133], [3.498, 4.655, 2.477], [9.121, 10.083, 9.402], [4.11, 1.821, 2.391], [9.248, 9.776, 3.896], [0.689, 1.276, 0.096], [5.495, 1.616, 5.147], [10.724, 3.665, 5.584], [2.166, 0.181, 3.222], [3.254, 2.437, 10.849], [0.774, 5.642, 3.556], [5.833, 1.998, 0.108], [3.92, 9.559, 8.688], [2.101, 3.427, 7.691], [6.268, 3.628, 2.416], [3.538, 10.52, 5.739], [1.416, 2.675, 2.15], [2.813, 2.604, 5.021], [9.717, 6.006, 0.966], [6.175, 0.078, 8.964], [7.442, 2.896, 6.184], [3.977, 7.105, 9.529], [6.246, 6.275, 2.786], [0.989, 8.554, 3.442], [6.369, 10.147, 6.448], [4.346, 8.215, 1.33], [4.148, 10.862, 0.313], [7.247, 1.101, 3.088], [5.249, 4.32, 5.128], [6.69, 8.682, 3.885], [9.378, 3.917, 2.686], [1.839, 9.923, 0.853], [7.798, 2.279, 8.581], [0.726, 9.656, 8.712], [2.262, 8.134, 6.661], [9.308, 6.935, 3.545], [9.827, 7.062, 9.448], [4.4, 4.942, 10.775], [1.845, 6.034, 8.471], [7.619, 6.895, 6.006], [2.67, 0.876, 8.744], [3.627, 7.612, 4.117], [9.807, 9.17, 1.098], [10.346, 0.827, 2.718], [7.167, 7.089, 0.53], [7.845, 4.667, 4.534], [10.695, 1.449, 8.273], [6.962, 7.899, 8.983], [7.067, 4.423, 10.927], [9.58, 3.406, 10.655], [8.687, 0.683, 6.611], [1.758, 7.22, 0.567], [7.083, 9.805, 1.292], [10.25, 4.482, 8.188], [1.116, 4.388, 10.497], [9.339, 8.778, 6.616], [2.577, 5.46, 5.838], [5.072, 7.798, 6.758], [4.637, 10.267, 3.268], [10.654, 6.296, 6.046]], "Sn": [[2.587, 5.761, 10.402], [3.492, 6.772, 7.486], [8.673, 10.783, 2.236], [6.205, 8.082, 1.987], [6.815, 2.856, 4.195], [0.902, 4.845, 6.994], [10.047, 10.469, 7.589], [4.47, 1.112, 9.556], [6.732, 1.163, 7.139], [2.374, 1.068, 1.282], [10.202, 5.206, 10.118], [8.417, 8.267, 4.843], [9.821, 5.067, 4.339], [5.801, 9.191, 8.109], [3.759, 0.978, 4.329], [4.641, 3.485, 1.198], [7.739, 2.564, 10.479]]}}, "run_times": ["melt and quench on the learned potential PET-MAD-S 1.6, 6 runs (98 to 101 atoms): 7,139 to 14,833 s each on 4 vCPUs (Intel Xeon).", "r²SCAN response to a field in our DFT code, 4 runs (98 to 101 atoms): 29 to 34 s each on one H100."]}